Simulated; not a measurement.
{"material": "amorphous SiO₂/largely crystalline HfO₂ with an oxide layer of 50% Ag and 50% Dy", "family": "dipole layers between amorphous silica and largely crystalline hafnia", "design": {"dopant": "Ag", "codopant": "Dy", "share": 50}, "added_cations_1e14_per_cm2": {"Ag": 3.63, "Dy": 3.63}, "method": "Learned potentials made this structure. NEP89 quenched the two films, and PET-MAD relaxed them, and then, with every mass set to 25 u, melted the middle of the stack at 5000 K, held it at 3200 K for 4.5 ps, cooled it to 1400 K in 9 ps and then to 100 K, and relaxed it. r²SCAN in our DFT code at 500 eV (PAW, Γ point, dipole correction) then relaxed it for up to 12 steps, towards 0.12 eV/Å. Atoms tagged 0 stayed where the potentials put them, and those tagged 2 moved as one body. The undoped stacks' and crystalline oxides' values were calculated beforehand in our DFT code, with the same PAW files. A threshold shift is the vacuum step of a blank, which is the same stack with a layer of HfO₂, less this stack's. The learned potential is poor for open 4f shells, so it melted Y in place of Dy, and only the DFT relaxation tells the two apart. There Dy is trivalent, with its 4f electrons held in the core, so their levels are left out of the gap.", "check_against_measurements": "This method missed its check: for six elements, differences between mean shifts were 0.32 V off, where 0.25 was allowed and predicting no change gives 0.44. That supports a large change's direction, and not its size. The other quantities are unchecked. No measured shift was compared for Ag. Measured with Dy alone, in other stacks: about −0.25 V from a 1 nm cap, of which an unknown share reached the interface (Van Elshocht et al., Journal of Vacuum Science and Technology B 27, 209, 2009).", "limits": "There is no silicon channel, gate metal or fixed charge, and the layer was put at the interface by hand. The potentials have no explicit long-range electrostatics. PET-MAD's energies favour large dipoles more than r²SCAN's do, so it probably exaggerates differences between layers. The slab's free faces can set its gap. The melt's height is fixed by an assumed volume for each oxide, which the added thickness mostly repeats.", "note": "This is one small glass. Its step scatters from glass to glass by 0.6 to 1.2 V, depending on the layer, so only the mean of many is a prediction. A state's shares are as our DFT code divides it among the atoms, and another division would give other shares.", "caution": "Some of these results are doubtful; see the notes after them.", "zero_of_the_shifts": "The blank only adds HfO₂ to HfO₂, which should shift nothing, yet its vacuum step lies 0.26 ± 0.05 V from that of the stack with no layer, for an unknown cause. So the zero of these shifts is unsure by about that much, and those from the blank were mostly more negative than the measured ones.", "threshold_shift_of_all_cells_V": {"mean": -0.834, "standard_error": 0.084, "cells": 120, "mean_from_the_stack_with_no_layer": -0.566}, "r2SCAN": {"vacuum_step_hafnia_less_silica_eV": -2.325, "slab_gap_eV": 2.893, "highest_filled_state_shares": {"O": 0.41, "Si": 0.01, "Hf": 0.0, "Dy": 0.01, "Ag": 0.57}, "lowest_empty_state_shares": {"O": 0.41, "Si": 0.0, "Hf": 0.58, "Dy": 0.0, "Ag": 0.01}, "threshold_shift_V": 1.095, "largest_force_left_eV_per_angstrom": 0.08, "dopants": {"Ag": {"effective_coordination_number": 2.85, "oxygen_bond_angstrom": 2.25, "share_of_its_oxygens_on_Si": 0.6, "share_of_its_oxygens_on_Hf": 0.3}, "Dy": {"effective_coordination_number": 4.33, "oxygen_bond_angstrom": 2.207, "share_of_its_oxygens_on_Si": 0.62, "share_of_its_oxygens_on_Hf": 0.44}}, "Si_O_Si_bridges": 42, "oxygens_on_one_Si": 12, "O_O_bonds": 0}, "structure_from_the_learned_potentials": {"cell_angstrom": [10.5, 10.5, 29.0], "elements": "O Si O O Si Si O O O O O Si O Si O Si O O Si O O O O Si Si O Si O Si O Si O O O Si Si O O Si O O O Si O Si O Si Si Si O O O Si Si O O O Si O O O O O O O Si O O O O O O O O O Hf Hf O O O O O O O O Hf O O O O O O O Hf O O O O O O Hf Hf O O O O Hf O Hf Hf O O O Hf Hf O O O O Hf O O O Hf O Hf O O O Hf Hf Hf O Hf O Hf O Hf Hf Hf Hf O O Hf Dy O O O O Ag O Ag Ag Dy O O Dy Ag O Dy", "tags": "1000001100100110001011011011110010101011100100010011000011100010000010102122111222221221122212122111122111111221111212211121222222222211112211111111111111111111", "positions_angstrom": [[8.234, 9.801, 9.646], [5.124, 1.172, 6.258], [5.323, 3.706, 8.596], [8.865, 1.651, 5.961], [7.66, 2.62, 6.48], [10.136, 1.412, 6.931], [0.122, 7.694, 12.701], [3.596, 0.314, 12.996], [8.237, 4.099, 6.228], [4.528, 6.225, 8.602], [9.474, 5.508, 12.002], [8.641, 9.618, 8.088], [7.549, 8.554, 5.236], [1.894, 3.059, 17.052], [4.179, 0.593, 10.263], [0.167, 6.698, 8.622], [8.772, 8.165, 7.386], [3.753, 8.69, 9.063], [3.113, 10.136, 9.433], [9.89, 0.076, 7.81], [8.762, 3.962, 10.032], [7.605, 0.226, 12.06], [0.75, 8.021, 7.826], [9.682, 7.053, 11.552], [3.11, 0.742, 11.546], [2.434, 0.303, 8.122], [6.74, 7.196, 11.201], [8.249, 7.816, 11.51], [2.145, 3.701, 11.006], [3.237, 4.285, 9.939], [5.025, 7.752, 8.647], [9.002, 6.321, 5.418], [6.602, 1.619, 10.184], [10.246, 2.674, 7.96], [9.934, 8.084, 14.152], [6.013, 2.256, 8.793], [9.564, 9.621, 14.26], [3.163, 4.462, 7.199], [9.884, 2.85, 9.591], [1.894, 4.673, 12.249], [5.919, 7.74, 12.471], [3.552, 1.296, 5.878], [1.809, 5.321, 6.896], [2.696, 2.298, 11.628], [9.44, 5.14, 6.446], [1.423, 5.681, 8.45], [2.34, 0.419, 6.512], [8.223, 4.564, 11.449], [8.935, 7.883, 5.778], [7.305, 10.165, 7.364], [2.073, 10.199, 10.728], [8.524, 7.274, 14.376], [4.047, 4.688, 8.591], [1.264, 8.144, 6.277], [5.156, 1.198, 7.896], [0.493, 4.634, 6.176], [6.166, 7.788, 9.8], [7.955, 0.646, 10.565], [9.315, 1.503, 10.291], [9.471, 5.82, 7.924], [0.996, 1.225, 6.106], [10.416, 8.448, 5.373], [7.843, 3.577, 12.643], [2.024, 6.709, 6.03], [6.22, 2.295, 5.768], [6.49, 9.203, 6.315], [7.465, 2.416, 8.084], [5.609, 8.139, 7.171], [10.36, 7.157, 10.107], [2.268, 9.375, 5.99], [0.779, 3.316, 10.228], [5.518, 10.246, 5.581], [4.464, 5.04, 23.714], [9.539, 4.756, 15.157], [6.948, 10.288, 21.946], [8.423, 3.289, 23.333], [10.044, 6.833, 19.496], [5.715, 8.596, 20.121], [0.372, 7.254, 15.211], [1.698, 3.285, 21.947], [4.466, 8.537, 23.71], [6.945, 3.29, 21.95], [9.67, 3.297, 21.746], [4.466, 1.538, 23.711], [3.319, 9.014, 19.074], [5.833, 5.04, 22.24], [4.423, 10.291, 21.753], [3.242, 1.212, 19.247], [2.842, 3.657, 18.257], [1.698, 6.785, 21.949], [2.023, 1.533, 23.761], [9.718, 1.541, 23.699], [8.604, 8.331, 19.591], [0.584, 5.036, 22.232], [0.134, 1.499, 20.121], [7.278, 8.54, 23.762], [2.023, 5.033, 23.762], [0.569, 8.512, 20.129], [7.179, 5.183, 16.342], [5.764, 10.397, 17.972], [2.237, 10.412, 17.834], [0.588, 8.535, 22.23], [4.419, 6.791, 21.755], [0.316, 5.013, 20.094], [8.135, 0.182, 18.803], [2.851, 6.309, 14.979], [6.983, 1.669, 18.059], [0.289, 6.811, 17.621], [7.124, 8.745, 18.306], [0.588, 1.535, 22.229], [7.278, 1.538, 23.76], [5.431, 2.776, 14.567], [5.913, 10.104, 14.893], [9.839, 10.103, 19.653], [4.246, 3.117, 19.496], [2.023, 8.537, 23.761], [5.701, 1.641, 20.093], [6.947, 6.788, 21.951], [1.7, 10.286, 21.944], [9.022, 6.355, 16.277], [7.786, 1.936, 16.331], [5.249, 5.04, 19.907], [9.716, 5.041, 23.706], [9.984, 3.279, 19.453], [9.718, 8.537, 23.702], [8.424, 6.787, 23.334], [4.418, 3.294, 21.756], [9.671, 6.79, 21.745], [7.276, 5.038, 23.764], [3.169, 3.284, 23.34], [8.424, 10.287, 23.331], [5.835, 1.538, 22.239], [9.674, 10.289, 21.745], [3.17, 10.285, 23.337], [3.127, 6.504, 18.13], [6.781, 4.985, 18.262], [5.591, 3.229, 17.976], [4.389, 7.028, 19.49], [3.17, 6.785, 23.34], [5.836, 8.539, 22.239], [4.662, 10.354, 19.703], [8.607, 5.782, 18.463], [5.988, 6.934, 18.259], [2.084, 7.211, 16.592], [4.336, 0.9, 14.904], [2.598, 9.103, 16.409], [8.128, 8.157, 16.806], [6.977, 5.586, 11.095], [0.329, 10.243, 17.927], [9.314, 0.284, 16.107], [1.853, 3.93, 15.71], [5.925, 2.003, 12.456], [4.328, 7.09, 13.679], [7.58, 3.545, 14.848], [2.517, 1.541, 16.626], [8.037, 3.24, 18.969], [7.286, 9.232, 13.616], [4.135, 4.447, 14.852], [0.41, 2.962, 17.747], [0.984, 5.152, 14.104]]}, "structure_after_r2SCAN": {"cell_angstrom": [10.5, 10.5, 29.0], "elements": "O Si O O Si Si O O O O O Si O Si O Si O O Si O O O O Si Si O Si O Si O Si O O O Si Si O O Si O O O Si O Si O Si Si Si O O O Si Si O O O Si O O O O O O O Si O O O O O O O O O Hf Hf O O O O O O O O Hf O O O O O O O Hf O O O O O O Hf Hf O O O O Hf O Hf Hf O O O Hf Hf O O O O Hf O O O Hf O Hf O O O Hf Hf Hf O Hf O Hf O Hf Hf Hf Hf O O Hf Dy O O O O Ag O Ag Ag Dy O O Dy Ag O Dy", "tags": "1000001100100110001011011011110010101011100100010011000011100010000010102122111222221221122212122111122111111221111212211121222222222211112211111111111111111111", "positions_angstrom": [[8.238, 9.814, 9.646], [5.124, 1.172, 6.258], [5.323, 3.706, 8.596], [8.865, 1.651, 5.961], [7.66, 2.62, 6.48], [10.136, 1.412, 6.931], [0.177, 7.688, 12.636], [3.546, 0.289, 12.976], [8.237, 4.099, 6.228], [4.528, 6.225, 8.602], [9.476, 5.524, 11.956], [8.641, 9.618, 8.088], [7.549, 8.554, 5.236], [1.94, 3.154, 16.899], [4.151, 0.596, 10.271], [0.167, 6.698, 8.622], [8.772, 8.165, 7.386], [3.753, 8.69, 9.063], [3.101, 10.128, 9.431], [9.89, 0.076, 7.81], [8.744, 3.99, 9.974], [7.62, 0.258, 12.054], [0.75, 8.021, 7.826], [9.689, 7.069, 11.518], [3.058, 0.73, 11.531], [2.434, 0.303, 8.122], [6.758, 7.229, 11.175], [8.265, 7.839, 11.476], [2.135, 3.699, 10.983], [3.238, 4.258, 9.924], [5.025, 7.752, 8.647], [9.002, 6.321, 5.418], [6.596, 1.615, 10.182], [10.246, 2.674, 7.96], [9.978, 8.178, 14.044], [6.013, 2.256, 8.793], [9.615, 9.713, 14.089], [3.163, 4.462, 7.199], [9.874, 2.87, 9.573], [1.93, 4.712, 12.198], [5.953, 7.772, 12.457], [3.552, 1.296, 5.878], [1.809, 5.321, 6.896], [2.626, 2.28, 11.612], [9.44, 5.14, 6.446], [1.423, 5.681, 8.45], [2.34, 0.419, 6.512], [8.223, 4.594, 11.386], [8.935, 7.883, 5.778], [7.305, 10.165, 7.364], [2.044, 10.176, 10.71], [8.572, 7.36, 14.266], [4.047, 4.688, 8.591], [1.264, 8.144, 6.277], [5.156, 1.198, 7.896], [0.493, 4.634, 6.176], [6.171, 7.82, 9.788], [7.963, 0.659, 10.554], [9.31, 1.533, 10.294], [9.471, 5.82, 7.924], [0.996, 1.225, 6.106], [10.416, 8.448, 5.373], [7.845, 3.594, 12.564], [2.024, 6.709, 6.03], [6.22, 2.295, 5.768], [6.49, 9.203, 6.315], [7.465, 2.416, 8.084], [5.609, 8.139, 7.171], [10.37, 7.185, 10.088], [2.268, 9.375, 5.99], [0.75, 3.363, 10.222], [5.518, 10.246, 5.581], [4.518, 5.151, 23.544], [9.568, 4.861, 15.071], [7.003, 10.4, 21.777], [8.478, 3.4, 23.164], [10.09, 6.938, 19.342], [5.78, 8.721, 19.96], [0.395, 7.392, 15.141], [1.753, 3.397, 21.778], [4.52, 8.649, 23.541], [7.0, 3.401, 21.781], [9.725, 3.409, 21.576], [4.521, 1.65, 23.541], [3.374, 9.122, 18.931], [5.888, 5.151, 22.071], [4.478, 10.402, 21.584], [3.305, 1.327, 19.083], [2.899, 3.765, 18.086], [1.753, 6.897, 21.78], [2.078, 1.645, 23.591], [9.773, 1.652, 23.53], [8.654, 8.445, 19.408], [0.639, 5.148, 22.063], [0.18, 1.609, 19.958], [7.332, 8.652, 23.592], [2.078, 5.145, 23.593], [0.614, 8.624, 19.969], [7.206, 5.308, 16.203], [5.801, 10.52, 17.8], [2.283, 10.516, 17.695], [0.642, 8.646, 22.061], [4.474, 6.902, 21.586], [0.371, 5.115, 19.939], [8.17, 0.294, 18.643], [2.843, 6.404, 14.867], [7.034, 1.779, 17.888], [0.352, 6.895, 17.5], [7.165, 8.869, 18.126], [0.643, 1.646, 22.06], [7.333, 1.649, 23.591], [5.456, 2.801, 14.495], [5.932, 10.159, 14.857], [9.87, 10.212, 19.479], [4.308, 3.229, 19.32], [2.078, 8.648, 23.592], [5.761, 1.752, 19.932], [7.002, 6.9, 21.782], [1.755, 10.398, 21.775], [9.068, 6.456, 16.162], [7.885, 2.061, 16.193], [5.314, 5.147, 19.755], [9.771, 5.153, 23.537], [10.023, 3.39, 19.296], [9.773, 8.649, 23.532], [8.479, 6.898, 23.165], [4.473, 3.406, 21.586], [9.726, 6.901, 21.576], [7.331, 5.15, 23.594], [3.224, 3.396, 23.17], [8.479, 10.399, 23.162], [5.89, 1.65, 22.07], [9.729, 10.401, 21.576], [3.225, 10.396, 23.167], [3.191, 6.622, 17.971], [6.821, 5.093, 18.106], [5.638, 3.334, 17.806], [4.45, 7.148, 19.314], [3.225, 6.896, 23.17], [5.891, 8.651, 22.069], [4.722, 10.471, 19.531], [8.642, 5.883, 18.34], [6.034, 7.053, 18.093], [2.13, 7.342, 16.449], [4.332, 0.926, 14.832], [2.676, 9.229, 16.269], [8.182, 8.282, 16.647], [6.977, 5.62, 11.062], [0.379, 10.329, 17.773], [9.426, 0.472, 15.859], [1.884, 4.001, 15.548], [5.913, 2.035, 12.403], [4.341, 7.122, 13.591], [7.584, 3.651, 14.735], [2.555, 1.637, 16.494], [8.084, 3.343, 18.808], [7.298, 9.271, 13.583], [4.145, 4.485, 14.702], [0.461, 3.063, 17.604], [0.993, 5.263, 13.997]]}, "notes_on_the_results": {"known_limit": "Where our DFT code holds a lanthanide's 4f shell in the core, it uses pslibrary's PAW files with an added f projector. That projector was set by agreement with VASP, so a repeat in VASP isn't wholly independent. "}, "run_times": ["melt and quench of 2 cells with the learned potential PET-MAD, 64 runs (160 atoms): 2,062 to 4,887 s each on 4 vCPUs (AMD EPYC, Intel Xeon).", "r²SCAN relaxation in our DFT code, 120 runs (160 atoms): 135 to 909 s each on 16 vCPUs (AMD EPYC, Intel Xeon).", "HSE06 single point in our DFT code, 3 runs (160 atoms): 547 to 818 s each on 16 vCPUs (AMD EPYC)."]}